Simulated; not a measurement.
{"title": "A matched pair for the selective deposition of Ru: Ru(tmm)(CO)₃, with aniline as the inhibitor, on Ru(0001) and on methoxylated cristobalite", "precursor": "Ru(tmm)(CO)₃ [tricarbonyl(trimethylenemethane)ruthenium]", "inhibitor": "aniline", "co-reactant": "H₂ [hydrogen]", "series": ["Selective deposition: Ru(tmm)(CO)₃ [tricarbonyl(trimethylenemethane)ruthenium], after aniline, on two surfaces. The first is bare Ru(0001), and the second is each member in turn"], "method": "Plane-wave PAW DFT, on periodic slabs. Learned potentials quenched any glass and proposed the poses and paths, and r²SCAN+rVV10 refined the lowest, so it gives the structures, bond lengths and charges. The other functionals' energies are single points on those structures, with hybrids only where the slab has a gap. A lower pose or path may exist, and only a few sorts of first reaction were searched. On a layer those were up to three sorts at what is left of the surface, and one attack on the inhibitor.", "known_errors": "Such calculations failed our test of whether they predict a measured selectivity. A kinetic rule, which we fixed beforehand, turned their energies into a call of growth on one surface, on the other, or with no selectivity. It was right for 22 of 50 published cases (44%), where always saying “no selectivity” is right for 25. Of the 25 selective cases it got 6 and had 3 backwards, and it called 9 of the other 25 selective. Where all the functionals agreed it was right for 19 of 38. On 24 further cases it got 11, as does that same guess. This tests the slabs, the energies and that rule together, and says nothing of any one energy's accuracy. The simpler comparisons of rates that are given here weren't tested themselves, and neither they nor the methods' agreement should be read as a forecast of whether or where a film grows. Each surface is one small, ideal patch, which is taken to stay as it is. A rate is that of the most reactive site that was found, however scarce, so a face with few such sites can seem as reactive as one with many. Steps, grain boundaries, dirt, later reactions, the precursor's decomposition in the gas and the growth of nuclei are left out, so a ratio of first steps' rates isn't a film's selectivity. This method's transition states missed our check against measurements: r²SCAN+rVV10 put 18 of 19, mostly of small molecules on silicon and metals, lower against the gas than experiments do, and was off by 0.38 eV on average (76% of their mean size, or 3.7 decades in a rate at 250 °C), and rev-vdW-DF2 by 0.30 eV (59%). A second check judged r²SCAN+rVV10's mean errors by pass marks that we fixed beforehand. Its measurements are mostly of small molecules, and its desorptions mostly of weakly bound ones, near 200 K. The 55 free-energy barriers to desorption from metals were 22% off, mostly too high, which passes, but is no better than guessing one value for all (rev-vdW-DF2 was 30% off, mostly too low, and misses). Without Au and Ag r²SCAN+rVV10's error is 32%, which would miss. The 31 on bare oxides and graphite were 18% off, which passes (rev-vdW-DF2 was 29% off, and misses). The 20 prefactors of desorption were 1.5 decades off, mostly too high, which only just passes, but is no better than guessing one value for all. The 16 free-energy barriers to a first reaction on metals were 26% off, mostly too low, which misses (rev-vdW-DF2 was 26% off, mostly too low, and misses). The 14 free-energy barriers to a layer's decomposition on metals were 51% off, mostly too high, which misses, and is no better than guessing one value for all (rev-vdW-DF2 was 50% off, and misses). The worst was four times too high, in a perfect layer that left its fragments no free site, and 3 more layers gave no value. The 10 chances that a precursor reacts at a collision were 4.2 decades off, too high in 8, which misses, and is no better than guessing one value for all (rev-vdW-DF2 was 4.0 decades off, too high in 8, and misses). About half of those references are our estimates from the dose that saturates a face, whereas the calculation is for its best site. The 12 chances that H₂ or CH₄ reacts at a collision with a metal were 1.6 decades off, too high in 12, which passes (rev-vdW-DF2 was 1.0 decades off, too high in 10, and passes). The 43 full layers' densities were 27% off, which misses. On metals the outcome was right for 42 of 43 molecules that react on heating, and 18 of 27 that leave whole, which misses. Another 5 of its slowest cases hadn't ended. No rate was checked for a precursor of Mo, Ru or Hf, on a native oxide, or for any precursor on a layer.", "definitions": "Energies are electronic ones, in eV, with no zero-point term. A binding energy, a top and a reaction energy count from the surface and the molecule apart, and are negative where they lie lower. A reaction's top is its highest saddle, or what stands in for one, and its products may lie higher still. Its barrier is that top above the whole molecule's bound state, as it's given. No barrier was searched between that state and the gas or a path's start, so the desorption barrier is taken as the binding's size. A reaction's values are those of the site where its path was followed, and its product may lie lower at another. A table of the fastest reaction's rates takes each method's own fastest at each temperature. But on a layer each reaction's way in from the gas was followed too, and gives the top where it's the harder step. A layer's loss counts from the intact layer, with any co-reactant apart. It's that of one of the better-held molecules, so a weaker one may go sooner, and the last ones later. A method that has no value for it is given r²SCAN+rVV10's in the fates. Those and the uptakes are a freshly dosed layer's, before any co-reactant. A star marks what is bound to the surface, and ·H a molecule or ligand that has taken up a hydrogen.", "rates": {"about": "Rates are by transition-state theory, from each named method's energies on r²SCAN+rVV10's structures, with a value for each temperature. The spread is the range of the methods' logarithms. rev-vdW-DF2 and optB88-vdW are close kin, so their agreement shows little. Gases are ideal, with their translation, rigid rotation, symmetry number and spin. Calculated vibrations are r²SCAN+rVV10's harmonic ones, of the whole molecule and of the surface's light atoms that it engages. A small imaginary one counts as real, and any under 50 cm⁻¹ is raised to that. Estimated vibrations come from a rule of ours, which turns a gas's rigid motions into soft vibrations and is fitted to calculated ones, so their prefactors are only typical ones. On 919 calculated states, most of them outside that fit, it misses the free energy's thermal part by 12% on average (about 13-fold in a rate at 280 °C), and by far more with bulky ligands, so it's shifted to match a like calculated state where there is one. For a bulky precursor that is bonded or reacting on an insulator's layer, that shift instead comes from fits of ours to how tightly its structure is held, made on about 4,000 calculated states. With each face left out in turn, they miss those states' thermal part by 5% on average (about threefold in a rate at 250 °C). They're less sure in the most crowded states, and at a top that is no saddle. On a conductor's layer the same fits are used, and are less sure, since they were made on insulators. They're corrected there by half of their mean miss on the clean face, for that precursor or else for others. Every site is taken to cover 0.2 nm², to match the calculated one, to ignore its neighbours and to trap each molecule that strikes it while it's empty. Desorption follows from that by detailed balance. “At once” marks a constant over kT/h, about 10¹³ s⁻¹, where this theory fails and no spread is given. A reaction's rate is how fast an unreacted site is converted for good, if that were its only reaction. A product can fall back until its by-product leaves, or until a further step uses it up, which is assumed to take a second. Only the time that a site spends unreacted is counted, so a rate can exceed that step's. A layer's group that leaves as a molecule counts as lost only once it's in the gas. An H atom that splits off an arriving molecule on a metal is assumed not to return. The rate includes the wait for a molecule, so it can't exceed the collisions, and methods that all reach that limit may still differ on the barrier. Tunnelling, other conformers and a weakly bound molecule's free gliding are left out, so the spread isn't the whole error. These are single steps on an ideal face, and not rates of growth.", "celsius": [150, 250, 350], "pressures_Pa": {"precursor": 10, "inhibitor": 100, "co-reactant": 100}}, "surfaces": {"Ru(0001)": {"is": "bare Ru(0001)", "work_function_eV": {"r²SCAN+rVV10": 5.15}}, "methoxylated cristobalite": {"is": "α-cristobalite SiO₂(101) with 4.9 OCH₃ per nm²", "slab's_band_edges_from_the_vacuum_eV": {"r²SCAN+rVV10": {"highest_filled": -6.72, "lowest_empty": -0.47}, "HSE06-D3(BJ)": {"highest_filled": -7.58, "lowest_empty": -0.55}}}}, "precursor_on_the_clean_surfaces": {"Ru(0001)": {"cell": "1.01 nm², 64 atoms before the gas, 3×3 k-points and 540 eV", "doubts": ["Some of these results are doubtful; see the notes after them."], "whole_molecule": {"held_by": "10 bonds between its C and the face's Ru, 3 bonds between its Ru and the face's Ru and 1 bond between its O and the face's Ru", "shortest_distances_Å": {"its C to the face's Ru": 2.0, "its Ru to the face's Ru": 2.66, "its O to the face's Ru": 2.19}, "its_most_stretched_bond": "Ru–C, by 61%", "bader_charge_of_the_bound_molecule_e": -1.39, "binding_energy_eV": {"r²SCAN+rVV10": -4.17, "rev-vdW-DF2": -3.54, "optB88-vdW": -3.2, "spread": "0.97 eV (23%)"}, "vibrations": "calculated", "desorption": {"log10_prefactor_per_second_at_250_C": 18.9, "log10_rate_constant_per_second": {"r²SCAN+rVV10": [-32.3, -22.5, -15.8], "rev-vdW-DF2": [-24.7, -16.3, -10.7], "optB88-vdW": [-20.7, -13.1, -8.0], "spread": [11.6, 9.4, 7.8]}}}, "fastest_reaction_by_r²SCAN+rVV10_at_250_C": {"equation": "Ru(tmm)(CO)₃ → C₇H₅O₃Ru* + H*, by C–H scission", "doubts": ["Its top is the highest structure on the lowest way through all that DFT's search calculated, and may be no true saddle.", "Some of these results are doubtful; see the notes after them."], "sort": "scission of one of its C–H bonds", "lengths_at_its_top_Å": {"C–H, parting": 1.57}, "bader_charge_of_the_gas's_atoms_at_its_end_e": -1.74, "barrier_eV": {"r²SCAN+rVV10": 0.26, "rev-vdW-DF2": 0.26, "optB88-vdW": 0.31, "spread": "0.05 eV (19%)"}, "top_eV": {"r²SCAN+rVV10": -3.91, "rev-vdW-DF2": -3.27, "optB88-vdW": -2.89, "spread": "1.02 eV (26%)"}, "reaction_energy_eV": {"r²SCAN+rVV10": -4.55, "rev-vdW-DF2": -3.88, "optB88-vdW": -3.49, "spread": "1.06 eV (23%)"}, "vibrations": "calculated", "log10_prefactor_per_second_at_250_C": 13.1, "notes_on_the_results": {"doubts": ["An approximate top stands in for its transition state, so its rate is rough."]}}, "log10_rate_of_the_fastest_reaction_per_site_per_second": {"r²SCAN+rVV10": [4.2, 4.2, 4.1], "rev-vdW-DF2": [4.2, 4.2, 4.1], "optB88-vdW": [4.2, 4.2, 4.1], "spread": [0.0, 0.0, 0.0]}, "other_reactions": [{"equation": "Ru(tmm)(CO)₃ → Ru(tmm)(CO)₂* + CO*", "doubts": ["Some of these results are doubtful; see the notes after them."], "r²SCAN+rVV10": {"top_eV": -3.94, "reaction_energy_eV": -4.26}, "notes_on_the_results": {"doubts": ["At 250 °C its product mostly falls back.", "Its top has no imaginary vibration among the atoms that were moved, so it's very flat, or needs more of the face to move.", "Its reaction energy is that of a lower form of the product, to which no way was calculated."]}}], "notes_on_the_results": {"doubts": ["The bound molecule has a bond far longer than in the gas (Ru–C, by 61%), so it's only loosely called whole. Its binding, and the barriers that count from it, are those of a molecule that has already opened or partly come apart."]}}, "methoxylated cristobalite": {"cell": "1.63 nm², 136 atoms before the gas, 1×1 k-points and 540 eV", "whole_molecule": {"held_by": "no bond or hydrogen bond, going by distances", "shortest_distances_Å": {"its H to the face's Si": 3.05}, "bader_charge_of_the_bound_molecule_e": 0.0, "binding_energy_eV": {"r²SCAN+rVV10": -0.53, "rev-vdW-DF2": -0.42, "optB88-vdW": -0.66, "HSE06-D3(BJ)": -0.52, "ωB97M-V": -0.56, "spread": "0.24 eV (45%)"}, "vibrations": "calculated", "desorption": {"log10_prefactor_per_second_at_250_C": 16.9, "log10_rate_constant_per_second": {"r²SCAN+rVV10": [11.9, 12.9, "at once"], "rev-vdW-DF2": ["at once", "at once", "at once"], "optB88-vdW": [10.3, 11.6, 12.4], "HSE06-D3(BJ)": [12.0, 13.0, "at once"], "ωB97M-V": [11.6, 12.6, "at once"]}}}, "fastest_reaction_by_r²SCAN+rVV10_at_250_C": {"equation": "Ru(tmm)(CO)₃ → Ru(tmm)(CO)₂* + CO", "sort": "loss of its CO to the gas", "lengths_at_its_top_Å": {"Ru–C, parting": 2.72, "Ru–O, forming": 2.7}, "barrier_eV": {"r²SCAN+rVV10": 1.8, "rev-vdW-DF2": 1.88, "optB88-vdW": 1.75, "HSE06-D3(BJ)": 1.88, "ωB97M-V": 1.67, "spread": "0.21 eV (12%)"}, "top_eV": {"r²SCAN+rVV10": 1.28, "rev-vdW-DF2": 1.47, "optB88-vdW": 1.09, "HSE06-D3(BJ)": 1.37, "ωB97M-V": 1.11, "spread": "0.38 eV (30%)"}, "reaction_energy_with_the_by_product_in_the_gas_eV": {"r²SCAN+rVV10": 1.12, "rev-vdW-DF2": 1.29, "optB88-vdW": 1.0, "HSE06-D3(BJ)": 1.13, "ωB97M-V": 0.81, "spread": "0.48 eV (43%)"}, "desorption_barrier_of_the_by_product_eV": {"r²SCAN+rVV10": 0.16, "rev-vdW-DF2": 0.1, "optB88-vdW": 0.2, "HSE06-D3(BJ)": 0.12, "ωB97M-V": 0.17, "spread": "0.10 eV (62%)"}, "vibrations": "calculated", "log10_prefactor_per_second_at_250_C": 12.9}, "log10_rate_of_the_fastest_reaction_per_site_per_second": {"r²SCAN+rVV10": [-16.1, -13.0, -10.9], "rev-vdW-DF2": [-18.3, -14.9, -12.5], "optB88-vdW": [-13.9, -11.3, -9.4], "HSE06-D3(BJ)": [-17.2, -13.9, -11.7], "ωB97M-V": [-14.1, -11.4, -9.6], "spread": [4.4, 3.6, 3.1]}}}, "inhibitor_on_the_clean_surfaces": {"Ru(0001)": {"cell": "1.01 nm², 64 atoms before the gas, 3×3 k-points and 510 eV", "whole_molecule": {"held_by": "3 bonds between its C and the face's Ru and 1 bond between its N and the face's Ru", "shortest_distances_Å": {"its C to the face's Ru": 2.15, "its N to the face's Ru": 2.21}, "its_most_stretched_bond": "C–C, by 4%", "bader_charge_of_the_bound_molecule_e": -0.29, "binding_energy_eV": {"r²SCAN+rVV10": -3.48, "rev-vdW-DF2": -3.03, "optB88-vdW": -2.75, "spread": "0.73 eV (21%)"}, "vibrations": "calculated", "desorption": {"log10_prefactor_per_second_at_250_C": 19.0, "log10_rate_constant_per_second": {"r²SCAN+rVV10": [-22.2, -14.3, -8.9], "rev-vdW-DF2": [-16.8, -10.0, -5.3], "optB88-vdW": [-13.5, -7.2, -3.0], "spread": [8.7, 7.1, 5.9]}}}, "fastest_reaction_by_r²SCAN+rVV10_at_250_C": {"equation": "aniline → NHPh* + H*, by N–H scission", "doubts": ["Some of these results are doubtful; see the notes after them."], "sort": "scission of its N–H bond", "lengths_at_its_top_Å": {"N–H, parting": 1.45}, "bader_charge_of_the_gas's_atoms_at_its_end_e": -1.01, "barrier_eV": {"r²SCAN+rVV10": 0.95, "rev-vdW-DF2": 0.91, "optB88-vdW": 0.94, "spread": "0.04 eV (4%)"}, "top_eV": {"r²SCAN+rVV10": -2.53, "rev-vdW-DF2": -2.12, "optB88-vdW": -1.8, "spread": "0.73 eV (29%)"}, "reaction_energy_eV": {"r²SCAN+rVV10": -3.47, "rev-vdW-DF2": -3.03, "optB88-vdW": -2.73, "spread": "0.74 eV (21%)"}, "vibrations": "calculated and estimated", "log10_prefactor_per_second_at_250_C": 13.3, "notes_on_the_results": {"doubts": ["By r²SCAN+rVV10 at 250 °C its H could return within a second, so its rate holds only if that H is carried off.", "Its reaction energy is that of a lower form of the product, to which no way was calculated."]}}, "log10_rate_of_the_fastest_reaction_per_site_per_second": {"r²SCAN+rVV10": [4.1, 5.3, 5.3], "rev-vdW-DF2": [4.6, 5.3, 5.3], "optB88-vdW": [4.2, 5.3, 5.3], "spread": [0.5, 0.0, 0.0]}, "other_reactions": [{"equation": "aniline → C₆H₆N* + H*, by C–H scission", "r²SCAN+rVV10": {"top_eV": -2.55, "reaction_energy_eV": -3.14}}]}, "methoxylated cristobalite": {"cell": "1.63 nm², 136 atoms before the gas, 1×1 k-points and 540 eV", "whole_molecule": {"held_by": "2 hydrogen bonds between its H and the face's O", "shortest_distances_Å": {"its H to the face's O": 1.98}, "bader_charge_of_the_bound_molecule_e": 0.0, "binding_energy_eV": {"r²SCAN+rVV10": -0.64, "rev-vdW-DF2": -0.56, "optB88-vdW": -0.74, "HSE06-D3(BJ)": -0.65, "ωB97M-V": -0.65, "spread": "0.18 eV (28%)"}, "vibrations": "calculated", "desorption": {"log10_prefactor_per_second_at_250_C": 16.9, "log10_rate_constant_per_second": {"r²SCAN+rVV10": [10.6, 11.8, 12.6], "rev-vdW-DF2": [11.5, 12.5, "at once"], "optB88-vdW": [9.4, 10.9, 11.8], "HSE06-D3(BJ)": [10.4, 11.7, 12.5], "ωB97M-V": [10.5, 11.7, 12.5], "spread": [2.1, 1.6, null]}}}, "fastest_reaction_by_r²SCAN+rVV10_at_250_C": {"equation": "OMe* + aniline → NHPh* + MeOH", "sort": "condensation of its N–H with the face's OMe", "lengths_at_its_top_Å": {"O–Si, parting": 1.98, "H–N, parting": 1.25, "H–O, forming": 1.22, "N–Si, forming": 1.9}, "barrier_eV": {"r²SCAN+rVV10": 1.95, "rev-vdW-DF2": 1.96, "optB88-vdW": 1.98, "HSE06-D3(BJ)": 2.06, "ωB97M-V": 2.02, "spread": "0.11 eV (6%)"}, "top_eV": {"r²SCAN+rVV10": 1.31, "rev-vdW-DF2": 1.4, "optB88-vdW": 1.24, "HSE06-D3(BJ)": 1.4, "ωB97M-V": 1.37, "spread": "0.16 eV (12%)"}, "reaction_energy_with_the_by_product_in_the_gas_eV": {"r²SCAN+rVV10": 0.25, "rev-vdW-DF2": 0.28, "optB88-vdW": 0.19, "HSE06-D3(BJ)": 0.15, "ωB97M-V": 0.18, "spread": "0.13 eV (52%)"}, "desorption_barrier_of_the_by_product_eV": {"r²SCAN+rVV10": 0.39, "rev-vdW-DF2": 0.31, "optB88-vdW": 0.42, "HSE06-D3(BJ)": 0.32, "ωB97M-V": 0.4, "spread": "0.11 eV (28%)"}, "vibrations": "calculated", "log10_prefactor_per_second_at_250_C": 10.5}, "log10_rate_of_the_fastest_reaction_per_site_per_second": {"r²SCAN+rVV10": [-16.6, -13.7, -11.7], "rev-vdW-DF2": [-17.7, -14.5, -12.4], "optB88-vdW": [-15.8, -13.0, -11.1], "HSE06-D3(BJ)": [-17.7, -14.6, -12.4], "ωB97M-V": [-17.4, -14.3, -12.2], "spread": [1.9, 1.6, 1.3]}, "other_reactions": [{"equation": "aniline → NHPh* + H*, by N–H scission, opening one of the face's Si–O bonds", "r²SCAN+rVV10": {"top_eV": 1.54, "reaction_energy_eV": 0.84}, "notes_on_the_results": {"doubts": ["At 250 °C its product mostly falls back."]}}, {"equation": "aniline → C₆H₆N(CH₃)* + H*, with what it took from the face in brackets", "doubts": ["Some of these results are doubtful; see the notes after them."], "r²SCAN+rVV10": {"top_eV": 2.15, "reaction_energy_eV": -1.08}, "notes_on_the_results": {"doubts": ["Its product is a neutral C₇H₉N with no bond to the face, which could desorb. That wasn't calculated, so its rate isn't that of anything's staying, and leaves out any escape before that product falls back."]}}]}}, "inhibitor_layers": {"Ru(0001)": {"form": "a layer of C₆H₆N from aniline, held by N–Ru and C–Ru bonds (aniline → C₆H₆N* + ½ H₂)", "molecules_in_the_cell": 3, "molecules_per_nm2": 1.9, "height_Å": 2.6, "bonds_to_the_face": {"N–Ru": {"for_each_molecule": 1.0, "mean_Å": 2.14}, "C–Ru": {"for_each_molecule": 4.7, "mean_Å": 2.28}}, "share_of_the_face_hidden_from_above": 0.74, "widest_opening_from_above_Å": 3.6, "widest_opening_with_one_missing_Å": 6.8, "energy_of_adding_the_first_eV": {"r²SCAN+rVV10": -2.85, "rev-vdW-DF2": -2.47, "optB88-vdW": -2.26, "spread": "0.59 eV (21%)"}, "loss_by_H₂": {"equation": "C₆H₆N* + H₂ → aniline + H*", "doubts": ["Some of these results are doubtful; see the notes after them."], "top_eV": {"rev-vdW-DF2": -0.07, "optB88-vdW": 0.04}, "note": "In r²SCAN+rVV10 its top is crossed far faster than this, and the rate is set by the escape of what leaves.", "reaction_energy_with_the_by_product_adsorbed_eV": {"rev-vdW-DF2": -0.86, "optB88-vdW": -0.77}, "reaction_energy_with_the_by_product_in_the_gas_eV": {"r²SCAN+rVV10": 1.84, "rev-vdW-DF2": 1.58, "optB88-vdW": 1.45, "spread": "0.39 eV (21%)"}, "vibrations": "calculated", "log10_rate_per_molecule_per_second": {"r²SCAN+rVV10": [-14.5, -9.3, -6.3], "rev-vdW-DF2": [-10.7, -6.8, -4.2], "optB88-vdW": [-9.2, -5.6, -3.2], "spread": [5.3, 3.7, 3.1]}, "notes_on_the_results": {"doubts": ["The layer is crowded, in that its weakest molecule gains 0.5 eV less than a lone one in r²SCAN+rVV10. Any one molecule's loss can relieve that, so a fast loss may only thin the layer."]}}}, "methoxylated cristobalite": {"no_layer": "No layer was built, since by r²SCAN+rVV10 the whole molecule leaves within a second even at 100 °C, and no reaction that was found would leave a lasting product within an hour at 1 kPa and up to 400 °C."}}, "precursor_on_a_full_layer": {"Ru(0001)": {"cell": "1.57 nm², with 139 atoms in the slab and its layer, 2×2 k-points and a cutoff of 540 eV", "not_searched": ["No further reaction was searched, since in the learned potential the precursor reacts freely with the face itself."], "whole_molecule": {"held_by": "bonding of its C to the face's Ru, bonding of its Ru to the face's Ru, bonding of its O to the face's Ru and hydrogen bonding of its O to an inhibitor's H", "shortest_distances_Å": {"its C to the face's Ru": 1.94}, "height_of_its_Ru_above_the_undisturbed_layer's_highest_heavy_atom_Å": 0.1, "bader_charge_of_the_bound_molecule_e": -1.5, "binding_energy_eV": {"r²SCAN+rVV10": -3.82, "rev-vdW-DF2": -3.33, "optB88-vdW": -3.19, "spread": "0.63 eV (16%)"}, "vibrations": "estimated", "desorption": {"log10_prefactor_per_second_at_250_C": 20.4, "log10_rate_constant_per_second": {"r²SCAN+rVV10": [-24.7, -16.1, -10.2], "rev-vdW-DF2": [-18.9, -11.3, -6.3], "optB88-vdW": [-17.1, -9.9, -5.1], "spread": [7.6, 6.2, 5.1]}}}, "fastest_reaction_by_r²SCAN+rVV10_at_250_C": {"equation": "Ru(tmm)(CO)₃ → Ru(tmm)(CO)₂* + CO*", "doubts": ["Some of these results are doubtful; see the notes after them."], "sort": "scission of its Ru–CO bond", "lengths_at_its_top_Å": {"Ru–C, parting": 2.75}, "barrier_eV": {"r²SCAN+rVV10": 0.11, "rev-vdW-DF2": 0.12, "optB88-vdW": 0.13, "spread": "0.02 eV (18%)"}, "top_eV": {"r²SCAN+rVV10": -3.72, "rev-vdW-DF2": -3.21, "optB88-vdW": -3.06, "spread": "0.66 eV (18%)"}, "reaction_energy_eV": {"r²SCAN+rVV10": -4.05, "rev-vdW-DF2": -3.57, "optB88-vdW": -3.37, "spread": "0.68 eV (17%)"}, "vibrations": "estimated", "log10_prefactor_per_second_at_250_C": 12.9, "notes_on_the_results": {"doubts": ["By r²SCAN+rVV10 at 250 °C its product mostly falls back, so its rate rests on the assumed further step, and would be higher if that is quicker."]}}, "log10_rate_of_the_fastest_reaction_per_site_per_second": {"r²SCAN+rVV10": [2.9, 2.4, 2.0], "rev-vdW-DF2": [2.9, 2.4, 2.1], "optB88-vdW": [2.3, 1.9, 1.6], "spread": [0.6, 0.5, 0.5]}}}, "precursor_on_a_layer_with_one_molecule_missing": {"Ru(0001)": {"cell": "1.57 nm², with 126 atoms in the slab and its layer, 2×2 k-points and a cutoff of 540 eV", "not_searched": ["No further reaction was searched, since in the learned potential the precursor reacts freely with the face itself."], "whole_molecule": {"held_by": "bonding of its C to the face's Ru, bonding of its Ru to the face's Ru and bonding of its O to the face's Ru", "shortest_distances_Å": {"its C to the face's Ru": 1.94}, "height_of_its_Ru_above_the_undisturbed_layer's_highest_heavy_atom_Å": 0.1, "bader_charge_of_the_bound_molecule_e": -1.24, "binding_energy_eV": {"r²SCAN+rVV10": -4.12, "rev-vdW-DF2": -3.48, "optB88-vdW": -3.31, "spread": "0.81 eV (20%)"}, "vibrations": "estimated", "desorption": {"log10_prefactor_per_second_at_250_C": 18.9, "log10_rate_constant_per_second": {"r²SCAN+rVV10": [-30.0, -20.6, -14.3], "rev-vdW-DF2": [-22.3, -14.4, -9.1], "optB88-vdW": [-20.3, -12.8, -7.7], "spread": [9.7, 7.8, 6.6]}}}, "fastest_reaction_by_r²SCAN+rVV10_at_250_C": {"equation": "Ru(tmm)(CO)₃ → Ru(tmm)(CO)₂* + CO*", "doubts": ["Some of these results are doubtful; see the notes after them."], "sort": "scission of its Ru–CO bond", "lengths_at_its_top_Å": {"Ru–C, parting": 2.36}, "barrier_eV": {"r²SCAN+rVV10": 0.18, "rev-vdW-DF2": 0.15, "optB88-vdW": 0.12, "spread": "0.06 eV (33%)"}, "top_eV": {"r²SCAN+rVV10": -3.94, "rev-vdW-DF2": -3.33, "optB88-vdW": -3.19, "spread": "0.75 eV (19%)"}, "reaction_energy_eV": {"r²SCAN+rVV10": -4.14, "rev-vdW-DF2": -3.57, "optB88-vdW": -3.38, "spread": "0.76 eV (18%)"}, "vibrations": "estimated", "log10_prefactor_per_second_at_250_C": 12.9, "notes_on_the_results": {"doubts": ["By r²SCAN+rVV10 at 250 °C its product mostly falls back, so its rate rests on the assumed further step, and would be higher if that is quicker, as when its parts move apart on the metal or one of them desorbs."]}}, "log10_rate_of_the_fastest_reaction_per_site_per_second": {"r²SCAN+rVV10": [0.5, 0.4, 0.4], "rev-vdW-DF2": [1.3, 1.1, 1.0], "optB88-vdW": [1.1, 0.9, 0.8], "spread": [0.8, 0.7, 0.6]}}}, "comparison": {"about": "These are calculated steps on ideal slabs, and no forecast of whether or where a film grows, even where the methods agree. A rule that we built on such steps called 22 of 50 published cases of selective deposition rightly (44%), where always saying “no selectivity” gets 25. What follows comes from the same states as the rates above. The precursor's uptake is how often an empty site gains it for at least a second. Where the bound molecule stays that long, every collision is assumed to count, less any that a calculated saddle before that state turns back. Otherwise it's the collisions times the chance of its likeliest reaction that leaves its central atom there. It has a range where a product can fall back or carry that atom off, or where the whole molecule, if it ignored its neighbours, would fill most sites but leaves within a second, as the further step that uses that state up takes a second or no time. Where r²SCAN+rVV10 has a by-product leave within that second, its calculated exit is the further step, and gives no range. By our own criterion the inhibitor stays where a lone molecule takes the layer's form within 100 s at 100 Pa, and then can't return to the gas within a second. A form that loses an H to a metal, or an acidic one to a bare metallic nitride's N or a metal's adsorbed O (whose hop to the metal is assumed), stays instead unless it's over 0.2 eV uphill in free energy, with that H adsorbed or gone as H₂ at 0.1 Pa, and always where we lack the H's energy. The layer is then taken to be complete, unless heat removes one of its molecules, or takes one over the top of a scission on a metal (other than a β hydrogen's), within a second, which may only thin it, and the precursor then has no rate. Nor has it where a form that wouldn't last crosses such a top, or loses one of two fragments other than H, sooner than it returns to the gas. Otherwise, where no form stays the surface is taken to be clean, though a few molecules may still break there, and where only another form does, whose layer wasn't calculated, the precursor has no rate. A layer is full by our own cut-off on what a further molecule gains, and a missing molecule's site is as it was before the inhibitor came. Further bonds, cross-links and reactions of a molecule's leftover ligands are left out, and only a few sorts of loss were searched. A form that has given off a by-product is assumed not to return, though on a hydroxylated oxide it might, by taking a neighbouring OH's proton.", "the_inhibitor's_fate": {"Ru(0001)": {"note": "These leave out its decomposition, which has no calculated rate.", "r²SCAN+rVV10": ["stays unless it decomposes", "stays unless it decomposes", "stays unless it decomposes"], "rev-vdW-DF2": ["stays unless it decomposes", "stays unless it decomposes", "stays unless it decomposes"], "optB88-vdW": ["stays unless it decomposes", "stays unless it decomposes", "stays unless it decomposes"]}, "methoxylated cristobalite": {"r²SCAN+rVV10": ["reacts too slowly to stay", "reacts too slowly to stay", "reacts too slowly to stay"], "rev-vdW-DF2": ["reacts too slowly to stay", "reacts too slowly to stay", "reacts too slowly to stay"], "optB88-vdW": ["reacts too slowly to stay", "reacts too slowly to stay", "reacts too slowly to stay"], "HSE06-D3(BJ)": ["reacts too slowly to stay", "reacts too slowly to stay", "reacts too slowly to stay"], "ωB97M-V": ["reacts too slowly to stay", "reacts too slowly to stay", "reacts too slowly to stay"]}}, "log10_of_the_precursor's_uptake_on_Ru(0001)_over_that_on_methoxylated cristobalite": {"without the inhibitor": {"r²SCAN+rVV10": [20.3, 17.2, 15.1], "rev-vdW-DF2": [22.5, 19.0, 16.6], "optB88-vdW": [18.1, 15.4, 13.6], "spread": [4.4, 3.6, 3.0]}}, "at_250_C": {"the inhibitor": "By r²SCAN+rVV10, on Ru(0001) the inhibitor stays unless it decomposes, and on methoxylated cristobalite it reacts too slowly to stay. On Ru(0001) one more molecule would still lower the free energy, by about 0.2 eV, so a real layer may be denser, and may block better. On Ru(0001) no rate is given for the layer's loss by heat. The film's own surface is like Ru(0001), so in this model further doses of the inhibitor would fare on the film as they do there.", "without the inhibitor": "By r²SCAN+rVV10, on Ru(0001) the precursor binds by 4.2 eV and stays, and is assumed to be taken up at every collision, which is an upper limit, as any barrier on its way in is left out. On Ru(0001) its bound state already has a bond far longer than in the gas, and so is partly reacted. On methoxylated cristobalite the precursor is taken up by reacting (Ru(tmm)(CO)₃ → Ru(tmm)(CO)₂* + CO), at under 10^-10 s⁻¹. Its calculated uptake is at least tenfold faster on Ru(0001) by all 3 methods."}}, "run_times": {"about": "Measured hours of all the calculations that this pair draws on, most of which other records share. A card is a GPU.", "programs": ["dft", "dft", "PET-MAD-S 1.6.0", "dft-python", "simple-dftd3 1.7"], "r²SCAN+rVV10": {"core_hours": 1131.62}, "rev-vdW-DF2": {"core_hours": 143.58}, "optB88-vdW": {"core_hours": 154.49}, "HSE06-D3(BJ)": {"core_hours": 37.35}, "ωB97M-V": {"core_hours": 75.96, "card_hours": 0.01}, "searches, and other runs": {"core_hours": 445.28, "card_hours": 0.21}}}